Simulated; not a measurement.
{"formula": "PtAgAu", "space_group": "P3m1", "property": "relaxed structure and formation energy", "method": {"name": "r²SCAN", "program": "dft", "known_error": "On alloys and other crystals with few anions or none in our tests, it missed measured formation enthalpies by 0.05 eV per atom and volumes by 1.5% on average. Its competing phases and elements may have used any of our builds. Put on one zero, their energies agreed within 0.13 meV per atom in nine of ten, but about one magnetic run in fifty ended in another state."}, "notes": ["A learned potential took the relaxation's first steps, and DFT finished it. No distortion of lower symmetry was looked for, except any that an order of spins or orbitals brings, so the crystal may be unstable against one.", "The values with spin–orbit coupling rest on a further run, with no atom moved. All the others leave it out.", "The hull is built from a list of measured and predicted phases of these elements, in the same method. Most of those were relaxed by a learned potential and then loosely by DFT, which in a few left the potential's cell as it was.", "In our tests the cohesive energies of 22 transition metals missed by 0.4 eV per atom on average, and a compound carries its elements' errors in proportion.", "The states at the Fermi level are averaged over about 0.1 eV.", "The formation energy is relative to fcc Pt, fcc Ag and fcc Au.", "Our list of phases has no other structure of this formula, so none was compared."], "structure": {"cell": {"a": 2.829, "c": 7.138}, "sites": [["Pt", "1a", 0, 0, 0], ["Ag", "1b", "1/3", "2/3", 0.3274], ["Au", "1c", "2/3", "1/3", 0.6637]], "relaxed_in": "r²SCAN", "before_relaxation": {"source": "a calculated one from the Alexandria database", "space_group": "P3m1", "cell": {"a": 2.848, "c": 7.261}, "sites": [["Pt", "1a", 0, 0, 0], ["Ag", "1b", "1/3", "2/3", 0.327], ["Au", "1c", "2/3", "1/3", 0.664]]}}, "values": {"formation_energy_eV_per_atom": -0.042, "energy_above_hull_meV_per_atom": 20, "cohesive_energy_eV_per_atom": 4.03, "band_gap_eV": 0.0, "states_at_fermi_level_per_eV_per_atom": 0.37, "unenhanced_sommerfeld_coefficient_mJ_per_K2_per_mol_of_atoms": 0.86, "density_g_per_cm3": 16.78, "volume_Å3_per_atom": 16.49, "magnetic_order": "none", "formation_energy_with_spin_orbit_eV_per_atom": -0.037, "band_gap_with_spin_orbit_eV": 0.0, "states_at_fermi_level_with_spin_orbit_per_eV_per_atom": 0.38, "dimensions_of_bonding": 3, "is_polar": true, "nearest_neighbours_Å": {"Ag–Ag": 2.83, "Au–Au": 2.83, "Pt–Pt": 2.83}, "neighbours": {"Pt": "6 Pt at 2.83 Å, 3 Ag at 2.85 Å and 3 Au at 2.90 Å [cuboctahedron]", "Ag": "6 Ag at 2.83 Å, 3 Pt at 2.85 Å and 3 Au at 2.90 Å [cuboctahedron]", "Au": "6 Au at 2.83 Å, 3 Pt at 2.90 Å and 3 Ag at 2.90 Å [cuboctahedron]"}, "lowest_mixture_of_other_formulas": [{"formula": "AgAu3", "space_group": "Pm-3m", "share_of_atoms": 0.444, "formation_energy_eV_per_atom": -0.06, "structure_is_from": "the Materials Project"}, {"formula": "PtAg", "space_group": "R-3m", "share_of_atoms": 0.444, "formation_energy_eV_per_atom": -0.082, "structure_is_from": "the Materials Project"}, {"formula": "Pt", "share_of_atoms": 0.111}], "energy_above_that_mixture_meV_per_atom": 20}, "notes_on_the_results": {"notes": ["No lower state came from starting with parallel spins."]}, "run_times": {"relaxation_and_ground_state": ["The learned potential PET-MAD, first guess at the structure, which DFT may not use (3 atoms): 19 s on 4 vCPUs (AMD EPYC).", "r²SCAN single point, 4 runs (3 atoms): from 5 s (243 k-points, spin-polarised) to 28 s (576 k-points, spin-polarised, light settings) on 4 vCPUs (Intel Xeon), summing to 48 s.", "r²SCAN relaxation (3 atoms, 845 k-points, 5 steps): 14 s on 4 vCPUs (Intel Xeon).", "r²SCAN relaxation (3 atoms, 4,608 k-points, 6 steps): 14 s on 16 vCPUs (Intel Xeon).", "r²SCAN single point with band energies (3 atoms, 1,125 k-points, bands at 487 k-points): 13 s on 4 vCPUs (Intel Xeon).", "r²SCAN single point with density of states (3 atoms, 3,087 k-points): 20 s on 4 vCPUs (Intel Xeon).", "r²SCAN+SOC single point with density of states (3 atoms, 3,087 k-points): 44 s on 16 vCPUs (Intel Xeon).", "Together these used 23 vCPU-minutes."]}}